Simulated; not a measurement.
{"formula": "C16H36I8N4O4Pb3", "space_group": "P-1", "property": "refractive index and optical absorption", "method": {"name": "r²SCAN with spin–orbit coupling, by independent particles, with the shift that would give HSE06's gap without the coupling, and without excitons, local fields or phonons", "program": "dft", "known_error": "In our tests it missed 15 measured gaps of compounds of Tl, Pb or Bi by 0.4 eV on average, mostly too low, and eight refractive indices were 4% too high."}, "notes": ["Each transition is smeared by 0.1 eV, which limits how well an onset is placed.", "Local fields would lower the index and the absorption most for light polarised perpendicular to its layers. In our tests on four layered semiconductors, that index less the one within the layers was 0.2 to 0.6 too high, so a large birefringence may be half the real one, and a small one many times too small or of the wrong sign.", "In our tests on five halides of Tl or Pb, HSE06's gap with the coupling was 0.4 to 1.0 eV narrower than the measured one.", "The remaining notes are on the crystal's structure and ground state.", "The gap in r²SCAN+rVV10 is typically 20 to 30% too narrow, by our tests.", "With spin–orbit coupling a gap in r²SCAN+rVV10 is usually too narrow, so it needn't be nearer the real one than the gap without."], "caution": "The crystal's structure or ground state is in some doubt; see the notes after the results.", "values": {"refractive_index_at_long_wavelengths": 1.99, "electronic_permittivity": 3.95, "refractive_index_at_589_nm": 2.11, "refractive_index_at_589_nm_by_polarisation": {"at 44° from b": 2.0, "at 51° from b": 2.12, "at 42° from c": 2.22}, "birefringence_at_long_wavelengths": 0.162, "birefringence_at_589_nm": 0.22, "abbe_number": 8.7, "onset_of_direct_absorption_at_1_per_μm_eV": 3.15, "onset_above_band_gap_eV": 0.03, "onset_of_direct_absorption_at_10_per_μm_eV": 3.19, "direct_absorption_at_589_nm_per_μm": 0, "efficiency_of_an_ideal_solar_cell_0.5_μm_thick_by_direct_absorption_percent": 3.1}, "structure": {"cell": {"a": 9.1, "b": 10.083, "c": 12.058, "alpha": 66.56, "beta": 76.84, "gamma": 88.65}, "sites": [["N", "2i", 0.3449, 0.8477, 0.583], ["N", "2i", 0.4572, 0.2928, 0.0483], ["H", "2i", -0.0164, 0.6933, 0.706], ["H", "2i", 0.1471, 0.8804, 0.5166], ["H", "2i", 0.1397, 0.9244, 0.6478], ["H", "2i", 0.1311, 0.6645, 0.7859], ["H", "2i", 0.2288, 0.3308, 0.0911], ["H", "2i", 0.3523, 0.4193, 0.1402], ["H", "2i", 0.3493, 0.4827, 0.9797], ["H", "2i", 0.3553, 0.5048, 0.5945], ["H", "2i", 0.3477, 0.5575, 0.7203], ["H", "2i", 0.3514, 0.0731, 0.519], ["H", "2i", 0.3703, 0.7618, 0.4472], ["H", "2i", 0.3788, 0.8399, 0.895], ["H", "2i", 0.378, 0.8184, 0.669], ["H", "2i", 0.4148, 0.0078, 0.4008], ["H", "2i", 0.4458, 0.8206, 0.0594], ["H", "2i", 0.363, 0.218, 0.9398], ["H", "2i", 0.4898, 0.6417, 0.1453], ["H", "2i", 0.4803, 0.2701, 0.4738], ["Pb", "1a", 0, 0, 0], ["Pb", "2i", 0.0147, 0.3402, 0.6818], ["C", "2i", 0.106, 0.6959, 0.6944], ["C", "2i", 0.176, 0.8465, 0.6067], ["C", "2i", 0.3198, 0.5875, 0.6299], ["C", "2i", 0.3403, 0.3873, 0.0664], ["C", "2i", 0.3977, 0.7324, 0.5373], ["C", "2i", 0.4189, 0.9935, 0.4946], ["C", "2i", 0.4587, 0.7672, 0.8709], ["C", "2i", 0.5278, 0.7398, 0.0602], ["O", "2i", 0.1598, 0.5921, 0.6444], ["O", "2i", 0.4665, 0.7444, 0.7753], ["I", "2i", 0.0509, 0.6687, 0.0479], ["I", "2i", 0.1877, 0.957, 0.2166], ["I", "2i", 0.231, 0.4385, 0.3976], ["I", "2i", 0.2812, 0.1228, 0.7577]], "relaxed_in": "r²SCAN+rVV10", "starting_structure": "a measured one from the Crystallography Open Database"}, "ground_state": {"method": "r²SCAN+rVV10", "program": "dft", "energy_above_hull_meV_per_atom": 136, "magnetic_order": "none"}, "notes_on_the_results": {"notes": ["Every transition is moved up by 0.39 eV, which without the coupling would make the least direct gap 3.92 eV, as in HSE06. The coupling narrows r²SCAN's least direct gap by 0.77 eV, to 2.77 eV, which the shift makes 3.15 eV. It narrows r²SCAN's band gap by 0.73 eV, and the same change turns the 3.85 eV in HSE06 into 3.12 eV.", "All polarisations reach 1 per μm together, at 3.15 eV.", "Up to 10 eV, the mean ε₂, smoothed by 0.1 eV, has 5 peaks, of which the lowest in energy and the most prominent are 2.9 at 3.4 eV, 3.2 at 4.3 eV, 4.4 at 5.2 eV and 2.6 at 8.1 eV.", "Sunlight (AM1.5G) offers 1.3 mA/cm² above the band gap of 3.12 eV, of which a film 500 nm thick on a mirror, with no reflection at its front, absorbs 1.2. With only the radiative loss of a perfect absorber with that gap, a film's efficiency would be 3.1%.", "Without the coupling, by the same functional and shift, absorption would reach 1 per μm at 3.92 eV, which is 0.07 eV above its band gap of 3.85 eV; the spread between polarisations would be 0.10 eV; the index at 589 nm would be 2.03; the Abbe number would be 14.9; a film's efficiency would be 0.1%.", "The remaining notes are on the crystal's structure and ground state.", "The ground state's band edges weren't searched for again with spin–orbit coupling, so its gap with that may be too wide."]}, "run_times": {"this_property": ["r²SCAN single point, 2 runs (71 atoms): 11 s (12 k-points) and 25 s (48 k-points) on 16 vCPUs (AMD EPYC).", "r²SCAN single point with band energies, 3 runs (71 atoms, 12 k-points): from 26 s (bands at 31 k-points) to 56 s (bands at 77 k-points) on 16 vCPUs (AMD EPYC), summing to 1.8 min.", "HSE06 single point with band energies (71 atoms, 6 k-points, bands at 7 k-points): 49 s on 32 vCPUs (AMD EPYC).", "r²SCAN+SOC single point with band energies (71 atoms, 12 k-points, with a search for the band edges over many further k-points): 57 s on 16 vCPUs (AMD EPYC).", "r²SCAN+SOC single point with independent-particle optics (71 atoms, 8 k-points, 64-point k-mesh for the optics, 742 bands): 8.7 min on 16 vCPUs (AMD EPYC).", "r²SCAN single point with independent-particle optics, 2 runs (71 atoms, 371 bands): 62 s (18 k-points, k·p interpolation between the k-points) and 1.8 min (8 k-points, 64-point k-mesh for the optics) on 16 vCPUs (AMD EPYC).", "Together these used 4.4 vCPU-hours."]}}